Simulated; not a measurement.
{"formula": "Zr2TiS6", "space_group": "C2/m", "property": "spin–orbit splittings at the band edges", "method": {"name": "r²SCAN with spin–orbit coupling", "program": "dft", "known_error": "In our tests on 11 semiconductors with no atom heavier than tellurium, r²SCAN's split-off energies were typically 5% under the measured ones (in Carrier and Wei, arXiv:cond-mat/0403409), while its gaps are usually too narrow, and its spin splittings have had only one test against measurement (Sakano et al., arXiv:1205.3005)."}, "notes": ["The bands, and so the gap, were made self-consistent with spin–orbit coupling, with no atom moved.", "The crystal has an inversion, which with time reversal keeps every level twofold, so no band's spins are split.", "Coordinates of k are in the reciprocal axes of the conventional cell."], "caution": "The crystal's structure or ground state is in some doubt; see the notes after the results.", "values": {"r²SCAN_gap_without_the_coupling_eV": 0.73, "r²SCAN_gap_with_the_coupling_eV": 0.73, "valence_top_at": "near k = (0.14, 0.03, 0.14)", "conduction_bottom_at": "zone-boundary point k = (0, 0, 0.5)", "valence_spin_splitting_meV": 0, "valence_spin_splitting_coefficient_α_eV_Å": 0, "conduction_spin_splitting_meV": 0, "conduction_spin_splitting_coefficient_α_eV_Å": 0}, "structure": {"cell": {"a": 13.212, "b": 3.594, "c": 8.53, "beta": 105.11}, "sites": [["Zr", "4i", 0.3338, 0, 0.6734], ["Ti", "2a", 0, 0, 0], ["S", "4i", 0.0252, 0, 0.2927], ["S", "4i", 0.3074, 0, 0.3625], ["S", "4i", 0.3699, 0, 0.9804]], "relaxed_in": "r²SCAN+rVV10", "starting_structure": "a calculated one from the Alexandria database"}, "ground_state": {"method": "r²SCAN+rVV10", "program": "dft", "energy_above_hull_meV_per_atom": 19, "magnetic_order": "none"}, "notes_on_the_results": {"notes": ["Without the coupling, neither edge is a threefold level that lies clear of the other bands, so no split-off energy is given.", "The remaining notes are on the crystal's structure and ground state.", "At its size, the gap in r²SCAN+rVV10 is typically 20 to 40% too narrow, by our tests, and can be under half the real one."]}, "run_times": {"this_property": ["r²SCAN single point, 2 runs (9 atoms): 7 s (60 k-points) and 14 s (225 k-points) on 4 vCPUs (AMD EPYC).", "r²SCAN single point with band energies (9 atoms, 120 k-points, bands at 206 k-points): 10 s on 16 vCPUs (AMD EPYC).", "r²SCAN single point with band energies (9 atoms, 120 k-points, bands at 28 k-points): 12 s on 4 vCPUs (AMD EPYC).", "r²SCAN+SOC single point with band energies (9 atoms, 96 k-points, with a search for the band edges over many further k-points): 18 s on 16 vCPUs (AMD EPYC).", "Together these used 9.7 vCPU-minutes."]}}